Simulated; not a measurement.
{"material": "amorphous La₂O₃", "defect": "interstitial Cu", "method": "These results are calculated by density functional theory, in the hybrid HSE06 unless a key names another functional. The film is modelled by 6 periodic cells, with no surface, which were chosen from 9 for a low energy and a wide gap. First the learned potential PET-MAD-S 1.6 quenched them from the melt at about 400 K/ps, with springs to keep hot anions from pairing. r²SCAN then aged each by keeping whichever of over 100 local disturbances lowered it, and r²SCAN+rVV10 relaxed it to zero stress. Plain r²SCAN then relaxed its atoms once more. Each site is a random hollow of a cell. The film only relaxes about the defect, and isn't melted or annealed with it, so an impurity that was there during growth may be bonded otherwise. The search can move the defect by a bond or more, and to another place at each charge. Our plane-wave PAW DFT code relaxed each charge at fixed volume and spin, first in r²SCAN (500 eV) from distorted starts and from the neighbouring charges' structures, and then in HSE06 (450 eV) from the best of those, and at some sites also from the bond that two holes make in the cell with nothing added, at Γ. Spin–orbit coupling and zero-point motion are left out. Charged cells have Kumagai and Oba's correction, and vertical levels that of Gake et al., both in our own code, with the film's dielectric constants from perturbation theory in r²SCAN, at Γ in one to three of its cells. A carrier that is trapped away from the defect gets a point charge of its own, even in a neutral cell. Where such a neutral has one pair and no spin, the defect's point charge is shifted by the dipole of the ions' moves. With a distant carrier the correction is rough, and can be off by more than the error stated below.", "known_error": "In our tests, mostly on vacancies, H and main-group guests in oxides and nitrides, a site's thermodynamic level in HSE06 moved by 0.05 eV in VASP at the same structures (root mean square), by 0.2 in a cell four times as large, and by 0.2 with 60% more starts, which moved a mean of six sites by 0.1. Most hardly moved, and a few by 1 eV or more. Those starts moved HSE06's vertical levels by 0.4 eV, and formation energies in both HSE06 and r²SCAN by 0.2, apart from two sites in Si₃N₄. Where we compared them, HSE06's gaps of such cells lay from about 1.5 eV under measured ones (SiO₂ and AlN) to about 1 over (Nb₂O₅), so whether a level near an edge is in a real film's gap isn't settled.", "check_against_measurements": "In HSE06, eleven vertical levels in amorphous oxides were 0.9 eV from measured absorption, photoemission and detrapping energies (root mean square), which misses our bar of 0.6, though an absorption also has the attraction that these leave out. The error in a change was 1.2 eV, against 2.1 for predicting none. HSE06's thermodynamic levels in two silicate glasses failed against redox potentials in melts: under 80% of pairs were in order, and changes were worse than predicting none. A melt compensates each charge and these cells don't, and the errors follow the defect's charge, by about 1 eV for each unit.", "definitions": "A level is the Fermi level at which two relaxed charges are equal in energy, whatever barrier lies between them. A vertical level keeps the atoms of its first charge, and has no attraction between electron and hole. Each method's edges are its own highest filled and lowest empty levels of the same cell with nothing added. They can be tail states, and they and the film's own traps can lie on the miscoordinated atoms that a fast quench leaves. U is the level at which a charge gains an electron less that at which it loses one. It is given only at sites where every carrier is on or beside the defect, and the spin on the Cu changes in both steps with no bond between anions made or broken, so its mean needn't be the difference of the mean levels. A carrier counts as spread if under about half of it lies in a sphere of 15 atoms' volume. So small a cell can't hold a shallow, hydrogen-like state. A state with no unpaired electron is spin-restricted. Some vertical levels' final states were also tried with two unpaired electrons, of parallel or opposed spins, and the lowest that is on or beside the defect counts. Each method has its own state of each charge, which is the lowest that it found before any correction, except that one with a spread carrier has to be 0.7 eV lower to count, and one with a carrier trapped elsewhere 0.5 eV. Charges that weren't tried can be lower, as the film itself can trap further carriers. A bond is any contact within 0.45 Å of the covalent radii's sum that no third atom bridges at over 80°. But two cations, or two anions, that have two N or O neighbours in common count as bonded only if they share a filled orbital near the gap. Formation energies have the Fermi level at the method's own valence edge, and exchange atoms with fcc Cu. They leave out what the glass itself gained, where undoing the defect shows a gain. If the Cu held all the change, its formal valence would be the charge. An atom's spin or share is that in its Voronoi cell. Where a state lists contacts between the film's cations, two that have an N or O neighbour in common appear only if they share a filled orbital near the gap. A real bond can be missing from that list.", "charges_tried": ["+3", "+2", "+1", "0", "−1"], "site": "1 of 6", "place_angstrom": [7.67, 0.03, 8.65], "the_host_cells_atoms_by_number_of_bonds_in_r2scan": {"La": {"5": 2, "6": 22, "7": 17, "8": 1}, "O": {"3": 2, "4": 44, "5": 15, "6": 2}}, "structure_before_relaxing_made_from_the_r2scan_host": {"lattice_angstrom": [[12.027, 0.23, 0.23], [0.225, 12.414, -0.317], [0.245, -0.328, 12.133]], "positions_angstrom": {"La1": [8.21, 11.82, 6.51], "La2": [6.06, 0.1, 10.28], "La3": [2.31, 11.12, 9.7], "La4": [4.23, 10.18, 3.52], "La5": [5.82, 3.58, 11.82], "La6": [10.24, 11.91, 10.28], "La7": [8.06, 4.83, 2.61], "La8": [2.68, 5.59, 10.48], "La9": [1.64, 2.22, 10.28], "La10": [10.46, 7.85, 5.32], "La11": [8.44, 8.94, 8.68], "La12": [3.69, 0.41, 1.14], "La13": [8.68, 6.9, 11.78], "La14": [6.08, 7.59, 5.55], "La15": [1.89, 1.33, 4.78], "La16": [4.69, 2.47, 7.89], "La17": [1.86, 6.72, 3.96], "La18": [10.92, 2.04, 8.06], "La19": [7.89, 3.05, 5.91], "La20": [10.48, 9.98, 0.78], "La21": [12.02, 8.44, 9.94], "La22": [5.65, 0.74, 4.33], "La23": [10.21, 0.74, 4.25], "La24": [6.44, 10.21, 0.36], "La25": [6.69, 5.4, 8.74], "La26": [4.8, 11.11, 6.89], "La27": [12.77, 10.44, 3.64], "La28": [10.15, 3.08, 11.61], "La29": [5.02, 7.0, 1.94], "La30": [11.16, 4.2, 4.68], "La31": [8.05, 9.98, 3.64], "La32": [2.45, 8.18, 7.1], "La33": [12.13, 0.87, 1.32], "La34": [2.09, 3.74, 1.67], "La35": [11.43, 6.48, 1.63], "La36": [10.75, 5.68, 8.29], "La37": [7.64, 1.15, 1.41], "La38": [1.79, 4.49, 6.97], "La39": [4.96, 8.41, 9.93], "La40": [-0.36, 10.62, 6.63], "La41": [4.68, 4.27, 4.52], "La42": [2.13, 8.89, 0.52], "O43": [6.67, 15.31, 3.55], "O44": [10.18, 0.83, 12.66], "O45": [6.18, 3.08, 9.66], "O46": [8.02, 11.68, 11.45], "O47": [12.71, 5.19, 3.24], "O48": [3.74, 9.72, 8.36], "O49": [10.08, 10.51, 5.04], "O50": [8.19, 8.41, 5.53], "O51": [3.61, -0.27, 5.23], "O52": [4.93, 5.98, 10.16], "O53": [11.24, 11.61, 2.31], "O54": [4.13, 9.05, 5.65], "O55": [0.99, 9.72, 8.24], "O56": [7.79, 3.27, 0.75], "O57": [0.81, 8.76, 5.38], "O58": [8.37, 9.17, 1.33], "O59": [9.26, 3.05, 3.93], "O60": [9.66, 4.15, 6.99], "O61": [2.84, 3.67, 8.86], "O62": [6.36, 1.2, 6.61], "O63": [0.34, 0.31, 9.21], "O64": [3.15, 6.08, 5.79], "O65": [12.26, -0.14, 5.5], "O66": [0.18, 1.83, 3.12], "O67": [6.65, 5.93, 0.74], "O68": [6.82, 10.91, 8.23], "O69": [5.76, 1.3, 12.34], "O70": [12.46, 2.97, 6.36], "O71": [11.65, 3.73, 9.54], "O72": [9.92, 6.11, 3.69], "O73": [10.47, 8.05, 7.76], "O74": [12.19, 3.25, 0.33], "O75": [6.25, 5.93, 3.83], "O76": [5.4, -0.7, 2.39], "O77": [9.75, 11.13, 8.1], "O78": [3.37, 2.08, 2.91], "O79": [2.57, 8.07, 10.4], "O80": [2.37, 11.26, 1.96], "O81": [3.37, 2.91, 5.96], "O82": [1.17, 6.3, 8.57], "O83": [11.95, 6.03, 6.03], "O84": [6.0, 8.74, 3.21], "O85": [3.52, 5.35, 2.78], "O86": [7.18, 8.46, 10.69], "O87": [1.92, 6.2, 12.65], "O88": [3.96, 0.41, 8.9], "O89": [8.23, 12.45, 3.33], "O90": [9.57, 5.42, 0.74], "O91": [2.79, 8.46, 2.81], "O92": [9.47, 1.61, 9.86], "O93": [2.41, 12.83, 11.41], "O94": [6.44, 10.93, 5.06], "O95": [6.06, 4.38, 6.74], "O96": [6.32, 7.57, 7.95], "O97": [8.83, 6.16, 9.56], "O98": [11.71, 8.67, 2.54], "O99": [3.4, 3.55, 11.76], "O100": [4.47, 8.76, 0.38], "O101": [9.95, 9.49, 10.46], "O102": [0.57, 10.22, 11.31], "O103": [11.13, 7.52, 11.95], "O104": [4.73, -1.43, 11.38], "O105": [9.4, 1.2, 6.42], "Cu106": [7.67, 0.03, 8.65]}}, "gap_in_hse06_ev": 4.92, "gap_in_r2scan_ev": 3.86, "levels": [{"charges": "+3/+2", "above_valence_edge_in_hse06_ev": 0.47, "below_conduction_edge_in_hse06_ev": 4.45, "above_valence_edge_in_r2scan_ev": 0.16}, {"charges": "+2/+1", "above_valence_edge_in_hse06_ev": 0.85, "below_conduction_edge_in_hse06_ev": 4.07, "above_valence_edge_in_r2scan_ev": 0.11}, {"charges": "+1/0", "above_valence_edge_in_hse06_ev": 4.12, "below_conduction_edge_in_hse06_ev": 0.8, "above_valence_edge_in_r2scan_ev": 3.29}, {"charges": "0/−1", "above_valence_edge_in_hse06_ev": 3.47, "below_conduction_edge_in_hse06_ev": 1.45, "above_valence_edge_in_r2scan_ev": 2.71}, {"charges": "+1/−1", "above_valence_edge_in_hse06_ev": 3.79, "below_conduction_edge_in_hse06_ev": 1.13, "above_valence_edge_in_r2scan_ev": 3.0}], "vertical_levels": [{"from_charge": "+3", "to_charge": "+2", "above_valence_edge_in_hse06_ev": 4.36, "below_conduction_edge_in_hse06_ev": 0.56}, {"from_charge": "+2", "to_charge": "+1", "above_valence_edge_in_hse06_ev": 2.86, "below_conduction_edge_in_hse06_ev": 2.06}, {"from_charge": "−1", "to_charge": "0", "above_valence_edge_in_hse06_ev": 2.26, "below_conduction_edge_in_hse06_ev": 2.66}], "u_by_charge_in_hse06_ev": {"+1": 3.27, "0": -0.65}, "states_in_hse06": [{"charge": "+3", "unpaired_electrons": 0, "carriers": "on or beside the defect", "lowest_of_the_charges_tried_at_fermi_levels": "below 0.47 eV", "formation_energy_in_r2scan_ev": -2.16, "correction_included_in_hse06_ev": 0.96, "bonds_of_the_added_Cu": "O at 1.78, O at 1.83, La at 3.68, La at 3.81 Å", "new_bonds_between_anions": ["O71–O92 at 1.47 Å"], "other_minima": [{"uncorrected_energy_over_this_in_hse06_ev": 0.05, "unpaired_electrons": 0}, {"uncorrected_energy_over_this_in_hse06_ev": 0.23, "unpaired_electrons": 2, "carriers": "some trapped elsewhere in the film"}], "unpaired_electrons_tried_in_either_method": [0, 2], "starts": {"HSE06": 5, "r²SCAN": 26}, "largest_force_ev_per_angstrom": 0.027, "relaxed_positions_of_atoms_that_moved_over_0.15_angstrom": {"La1": [8.29, 12.13, 6.63], "La2": [5.98, -0.04, 10.36], "La3": [2.29, 10.93, 9.81], "La6": [10.5, 11.84, 10.27], "La8": [2.7, 5.46, 10.38], "La9": [2.0, 1.96, 10.36], "La10": [9.92, 7.12, 5.47], "La12": [3.78, 0.52, 1.26], "La15": [1.98, 1.25, 4.67], "La18": [11.46, 1.31, 7.68], "La19": [7.88, 3.3, 5.82], "La21": [12.01, 8.28, 9.93], "La25": [6.73, 5.52, 8.53], "La28": [10.38, 3.08, 11.87], "La30": [11.27, 4.01, 4.49], "La32": [2.56, 8.29, 7.09], "La33": [12.24, 0.82, 1.42], "La34": [2.18, 3.95, 1.58], "La36": [10.56, 5.55, 8.32], "La40": [-0.64, 9.96, 6.55], "La42": [2.07, 8.67, 0.49], "O45": [6.46, 3.07, 9.51], "O49": [9.75, 10.9, 5.15], "O51": [3.74, -0.19, 5.34], "O52": [4.93, 5.9, 9.98], "O56": [7.9, 3.24, 0.64], "O57": [0.92, 8.67, 5.31], "O60": [8.88, 5.31, 6.69], "O61": [2.73, 3.55, 8.8], "O62": [6.44, 1.42, 6.56], "O63": [0.5, 0.27, 9.51], "O64": [3.03, 6.19, 5.84], "O65": [12.15, -0.21, 5.82], "O68": [7.03, 10.99, 8.26], "O71": [10.9, 3.24, 9.4], "O72": [9.9, 5.95, 3.54], "O74": [12.4, 3.2, 0.3], "O77": [10.19, 11.8, 8.02], "O78": [3.35, 2.26, 2.88], "O79": [2.53, 7.91, 10.29], "O80": [2.31, 11.7, 2.4], "O82": [0.78, 5.89, 8.79], "O83": [11.77, 5.71, 6.15], "O85": [3.52, 5.52, 2.79], "O87": [1.88, 6.04, 12.56], "O89": [8.2, 12.52, 3.19], "O91": [2.74, 8.61, 2.81], "O92": [9.93, 2.15, 9.55], "O93": [2.54, 12.64, 11.55], "O94": [6.56, 11.13, 5.17], "O95": [5.88, 4.42, 6.68], "O98": [11.94, 8.76, 2.28], "O99": [3.57, 3.5, 11.69], "O101": [10.08, 9.64, 10.3], "O102": [0.65, 10.08, 11.39], "O105": [9.47, 1.62, 6.42], "Cu106": [8.17, 2.62, 9.42]}}, {"charge": "+2", "unpaired_electrons": 1, "carriers": "on or beside the defect", "lowest_of_the_charges_tried_at_fermi_levels": "above 0.47 eV and below 0.85 eV", "formation_energy_in_r2scan_ev": -2.0, "correction_included_in_hse06_ev": 0.51, "bonds_of_the_added_Cu": "O at 1.82, O at 1.89, O at 1.97 Å", "atoms_with_most_spin": [{"atom": "Cu106", "spin": 0.65}, {"atom": "O45", "spin": 0.15, "from_the_added_atom_angstrom": 1.9, "bonds": "Cu at 1.89, La at 2.39, La at 2.54, La at 2.80, La at 2.85 Å"}], "other_minima": [{"uncorrected_energy_over_this_in_hse06_ev": 0.57, "unpaired_electrons": 1, "carriers": "some trapped elsewhere in the film"}], "unpaired_electrons_tried_in_either_method": [1], "starts": {"HSE06": 3, "r²SCAN": 20}, "largest_force_ev_per_angstrom": 0.021, "relaxed_positions_of_atoms_that_moved_over_0.15_angstrom": {"La2": [5.89, 0.02, 10.37], "La3": [2.41, 10.98, 9.82], "La4": [4.22, 10.27, 3.65], "La6": [10.18, 12.01, 10.18], "La8": [2.78, 5.41, 10.36], "La10": [10.38, 7.6, 5.49], "La11": [8.48, 9.1, 8.75], "La12": [3.64, 0.51, 1.24], "La13": [8.61, 6.77, 11.83], "La15": [1.93, 1.24, 4.66], "La16": [4.53, 2.39, 7.78], "La17": [1.89, 6.86, 4.0], "La18": [11.18, 1.76, 7.93], "La19": [7.85, 3.19, 5.78], "La25": [6.88, 5.27, 8.54], "La28": [10.05, 3.25, 11.48], "La29": [5.12, 7.06, 2.07], "La30": [11.22, 4.16, 4.5], "La32": [2.64, 8.07, 7.31], "La33": [12.01, 1.12, 1.33], "La34": [2.17, 3.98, 1.58], "La36": [10.58, 5.48, 8.4], "La38": [1.64, 4.43, 6.95], "La39": [5.12, 8.13, 9.99], "La40": [-0.25, 10.43, 6.56], "La42": [2.16, 8.62, 0.42], "O44": [10.14, 0.96, 12.46], "O45": [6.34, 2.71, 9.54], "O47": [12.74, 5.35, 3.23], "O48": [3.93, 9.61, 8.51], "O49": [10.07, 10.75, 4.97], "O51": [3.79, -0.14, 5.42], "O52": [5.11, 5.7, 10.1], "O55": [1.14, 9.59, 8.21], "O57": [0.6, 8.61, 5.22], "O60": [8.84, 4.77, 7.1], "O61": [2.75, 3.52, 8.81], "O62": [6.62, 1.34, 6.99], "O63": [0.27, 0.21, 9.34], "O64": [3.01, 6.08, 5.84], "O70": [12.33, 2.9, 6.28], "O71": [11.64, 3.51, 9.37], "O73": [10.33, 7.83, 8.02], "O77": [9.9, 11.16, 8.0], "O78": [3.26, 2.27, 2.85], "O79": [2.76, 7.78, 10.26], "O80": [2.41, 11.68, 2.51], "O83": [11.68, 5.78, 6.18], "O85": [3.54, 5.51, 2.8], "O86": [7.34, 8.47, 10.71], "O87": [1.88, 6.01, 12.5], "O91": [2.77, 8.63, 2.8], "O92": [9.2, 1.7, 9.58], "O95": [5.85, 4.21, 6.73], "O96": [6.52, 7.5, 7.98], "O97": [8.84, 5.29, 10.06], "O98": [11.96, 8.76, 2.13], "O100": [4.61, 8.6, 0.32], "O101": [10.16, 9.72, 10.41], "O102": [0.91, 9.8, 11.35], "O103": [10.94, 7.42, 11.81], "O104": [4.61, -1.43, 11.55], "O105": [9.37, 1.41, 6.47], "Cu106": [7.72, 1.89, 8.53]}}, {"charge": "+1", "unpaired_electrons": 0, "carriers": "on or beside the defect", "lowest_of_the_charges_tried_at_fermi_levels": "above 0.85 eV and below 3.79 eV", "formation_energy_in_r2scan_ev": -1.89, "correction_included_in_hse06_ev": 0.21, "bonds_of_the_added_Cu": "O at 1.77, O at 1.79, La at 3.21, La at 3.69 Å", "unpaired_electrons_tried_in_either_method": [0, 2], "starts": {"HSE06": 3, "r²SCAN": 19}, "largest_force_ev_per_angstrom": 0.023, "relaxed_positions_of_atoms_that_moved_over_0.15_angstrom": {"La2": [5.92, -0.07, 10.32], "O78": [3.25, 2.07, 2.81], "O97": [8.78, 6.0, 9.65], "O98": [11.85, 8.75, 2.32], "Cu106": [7.84, 2.38, 9.57]}}, {"charge": "0", "unpaired_electrons": 1, "carriers": "on or beside the defect", "formation_energy_in_r2scan_ev": 1.4, "bonds_of_the_added_Cu": "O at 1.78, O at 1.81, La at 3.72 Å", "atoms_with_most_spin": [{"atom": "Cu106", "spin": 0.18}, {"atom": "La25", "spin": 0.14, "from_the_added_atom_angstrom": 3.4, "bonds": "O at 2.28, O at 2.31, O at 2.33, O at 2.48, O at 2.90 Å"}, {"atom": "La5", "spin": 0.14, "from_the_added_atom_angstrom": 3.2, "bonds": "O at 2.36, O at 2.37, O at 2.44, O at 2.48, O at 2.49, O at 3.12 Å"}], "other_minima": [{"uncorrected_energy_over_this_in_hse06_ev": 0.14, "unpaired_electrons": 1}], "unpaired_electrons_tried_in_either_method": [1], "starts": {"HSE06": 2, "r²SCAN": 18}, "largest_force_ev_per_angstrom": 0.034, "relaxed_positions_of_atoms_that_moved_over_0.15_angstrom": {"La2": [5.9, 0.01, 10.31], "O45": [6.08, 2.79, 9.63], "O73": [10.54, 8.16, 7.67], "O78": [3.23, 2.08, 2.84], "O97": [8.88, 6.52, 9.39], "O102": [0.7, 10.06, 11.36], "Cu106": [7.84, 2.38, 9.6]}}, {"charge": "−1", "unpaired_electrons": 0, "carriers": "on or beside the defect", "lowest_of_the_charges_tried_at_fermi_levels": "above 3.79 eV", "formation_energy_in_r2scan_ev": 4.11, "correction_included_in_hse06_ev": -0.12, "bonds_of_the_added_Cu": "O at 2.02, O at 2.21, La at 3.11, La at 3.29, La at 3.39, La at 3.67 Å", "other_minima": [{"uncorrected_energy_over_this_in_hse06_ev": 0.15, "unpaired_electrons": 0}], "unpaired_electrons_tried_in_either_method": [0], "starts": {"HSE06": 2, "r²SCAN": 22}, "largest_force_ev_per_angstrom": 0.026, "relaxed_positions_of_atoms_that_moved_over_0.15_angstrom": {"La1": [8.11, 12.22, 6.98], "La3": [2.19, 11.02, 9.78], "La6": [9.94, 11.87, 10.19], "La10": [10.26, 7.5, 5.42], "La14": [6.01, 7.46, 5.62], "La15": [1.92, 1.22, 4.67], "La18": [11.19, 1.86, 7.93], "La19": [7.94, 3.31, 5.89], "La22": [5.82, 0.69, 4.42], "La24": [6.41, 10.19, 0.53], "La30": [11.22, 4.22, 4.53], "La31": [8.09, 9.95, 3.85], "La36": [10.52, 5.49, 8.33], "La40": [-0.41, 10.29, 6.52], "La42": [2.09, 8.72, 0.47], "O44": [10.18, 0.91, 12.45], "O46": [8.02, 11.59, 11.68], "O47": [12.71, 5.29, 3.11], "O49": [10.33, 9.92, 4.76], "O50": [8.1, 8.31, 5.66], "O51": [3.72, -0.23, 5.33], "O57": [1.04, 8.71, 5.37], "O60": [9.51, 5.05, 6.38], "O62": [6.39, 1.49, 6.58], "O65": [12.1, -0.15, 5.6], "O68": [6.75, 10.81, 8.39], "O71": [11.79, 3.57, 9.39], "O72": [9.94, 6.12, 3.48], "O76": [5.28, -0.73, 2.52], "O77": [9.79, 11.0, 7.96], "O78": [3.27, 2.21, 2.9], "O80": [2.31, 11.62, 2.39], "O83": [12.2, 5.98, 5.83], "O87": [1.87, 6.09, 12.5], "O92": [8.11, 0.73, 9.48], "O94": [6.67, 11.13, 5.3], "O95": [6.02, 4.53, 6.7], "O97": [8.78, 6.44, 9.51], "O98": [11.96, 8.78, 2.1], "O102": [0.73, 10.01, 11.38], "O103": [10.96, 7.51, 11.84], "O104": [4.68, -1.49, 11.6], "O105": [9.42, 1.41, 6.4], "Cu106": [8.29, 2.72, 9.21]}}]}